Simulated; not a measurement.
{"formula": "Sm2Cr2C3", "space_group": "C2/m", "property": "plasma frequency and Fermi velocity", "method": {"name": "r²SCAN", "program": "Our DFT code and BoltzTraP2 26.3.1", "known_error": "In our tests on 28 metals, its plasma frequencies missed the measured ones by 13% in the median and were mostly too high, most of all in the magnets Fe and FeSn, at 1.7 and 2.6 times the measured."}, "notes": ["BoltzTraP2 interpolated the bands from 765 irreducible k-points. The sums over the Fermi surface are at 300 K, without spin–orbit coupling. The plasma frequency is Drude's, unscreened. All electrons are taken to have one mean free path λ, which isn't calculated. Correlations that make electrons heavier are left out.", "These are the figures of the magnetic order that is given, and can change much with that order.", "The remaining notes are on the crystal's structure and ground state.", "Sm is calculated as trivalent, with its 4f electrons held in the core, so their moment and levels are left out. Its PAW file is pslibrary's, regenerated with an added f projector that was set by agreement with VASP.", "r²SCAN puts the magnetic metals Cr, Fe and Co too low in energy beside many of their compounds, so one that has been made can seem unstable, most of all where that element is among its competing phases.", "r²SCAN can give a metal moments that are too large, or that the real one lacks, and can choose the wrong order."], "values": {"plasma_frequency_eV": 1.96, "rms_fermi_velocity_1e5_m_per_s": 2.08, "resistivity_times_mean_free_path_1e-16_ohm_m2": 28.7, "lowest_plasma_frequency_eV": 1.35, "highest_plasma_frequency_eV": 2.63, "resistivity_times_mean_free_path_along_best_axis_1e-16_ohm_m2": 17.6, "resistivity_times_mean_free_path_along_worst_axis_1e-16_ohm_m2": 56.0}, "structure": {"cell": {"a": 10.396, "b": 3.475, "c": 5.672, "beta": 105.15}, "sites": [["Sm", "4i", 0.3973, 0, 0.6812], ["Cr", "4i", 0.1578, 0, 0.896], ["C", "2a", 0, 0, 0], ["C", "4i", 0.2929, 0, 0.2177]], "relaxed_in": "r²SCAN", "starting_structure": "a calculated one from the Materials Project"}, "ground_state": {"method": "r²SCAN", "program": "our DFT code", "energy_above_hull_meV_per_atom": 10, "magnetic_order_without_4f_moments": "antiferromagnetic"}, "notes_on_the_results": {"notes": ["The plasma frequency is 2.63 eV along b, 1.68 at 21° from [101] and 1.35 at 12° from [10−1], with a root mean square of 1.96. On their own k-mesh, these sums have 0.48 states per eV and atom at the Fermi level.", "The resistivity times λ is 17.6 × 10⁻¹⁶ Ω m² along b, 33.6 at 27° from [101] and 56.0 at 6° from [10−1], with a harmonic mean of 28.7."]}, "run_times": {"this_property": ["Our DFT code, r²SCAN single point with band energies, 6 runs (14 atoms, 480 k-points, spin-polarised): from 29 s (bands at 125 k-points) to 47 s (bands at 314 k-points) on 16 vCPUs (AMD EPYC), summing to 4.0 min.", "BoltzTraP2, band interpolation and Boltzmann transport, 3 runs (14 atoms, 14 bands): from 4 s (314 irreducible k-points) to 8 s (765 irreducible k-points) on 4 vCPUs (AMD EPYC), summing to 17 s.", "Together these used 66 vCPU-minutes."]}}